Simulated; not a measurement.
{"formula": "ScAl7N8", "space_group": "Cm", "property": "relaxed structure and formation energy", "method": {"name": "r²SCAN", "program": "dft", "known_error": "On compounds other than oxides and halides in our tests, it missed measured formation enthalpies by 0.06 eV per atom and volumes by 1.6% on average. Its competing phases and elements may have used one too. Put on one zero, their energies agreed within 0.13 meV per atom in nine of ten, but about one magnetic run in fifty ended in another state."}, "notes": ["A learned potential took the relaxation's first steps, and DFT finished it. No distortion of lower symmetry was looked for, except any that an order of spins or orbitals brings, so the crystal may be unstable against one.", "The hull is built from a list of measured and predicted phases of these elements, in the same method. Most of those were relaxed by a learned potential and then loosely by DFT, which in a few left the potential's cell as it was.", "In our tests the cohesive energies of 22 transition metals missed by 0.4 eV per atom on average, and a compound carries its elements' errors in proportion.", "A label such as Al1 counts that element's sites, in the structure's order.", "The formation energy is relative to hcp Sc (ferromagnetic in r²SCAN, unlike the real metal; the moments lower that metal by about 40 meV per Sc atom), fcc Al and N₂ molecules.", "Our list of phases has no other structure of this formula, so none was compared.", "The gap in r²SCAN is typically 20 to 30% too narrow, by our tests."], "caution": "Some of these results are doubtful; see the notes after them.", "values": {"formation_energy_eV_per_atom": -1.615, "energy_above_hull_meV_per_atom": 84, "cohesive_energy_eV_per_atom": 5.83, "band_gap_eV": 4.65, "density_g_per_cm3": 3.3, "volume_Å3_per_atom": 10.87, "magnetic_order": "none", "dimensions_of_bonding": 3, "is_polar": true, "nearest_neighbours_Å": {"Al–N": 1.87, "Sc–N": 2.02}, "neighbours": {"Sc": "4 N (2 at 2.02, 1 at 2.03 and 1 at 2.07 Å) and 12 Al at 3.08 to 3.18 Å [ScN₄ tetrahedron]", "Al1 and Al3": "4 N at 1.89 to 1.93 Å, 11 Al at 3.08 to 3.21 Å and 1 Sc at 3.11 to 3.16 Å [AlN₄ tetrahedron, angles 106 to 113°]", "Al2, Al4 and Al5": "4 N at 1.87 to 1.95 Å, 10 Al at 3.08 to 3.21 Å and 2 Sc at 3.08 to 3.18 Å [AlN₄ tetrahedron, angles 104 to 114°]", "N1, N4 and N5": "3 Al at 1.87 to 1.89 Å and 1 Sc at 2.02 to 2.07 Å", "N2, N3 and N6": "4 Al at 1.91 to 1.95 Å"}, "lowest_mixture_of_other_formulas": [{"formula": "AlN", "space_group": "P6_3mc", "share_of_atoms": 0.875, "formation_energy_eV_per_atom": -1.631, "structure_is_from": "the Materials Project"}, {"formula": "ScN", "space_group": "Fm-3m", "share_of_atoms": 0.125, "formation_energy_eV_per_atom": -2.18, "structure_is_from": "the Materials Project"}], "energy_above_that_mixture_meV_per_atom": 84}, "structure": {"cell": {"a": 10.037, "b": 6.321, "c": 7.426, "beta": 132.42}, "sites": [["Sc", "2a", 0, 0, 0], ["Al", "2a", 0.0914, 0, 0.6677], ["Al", "2a", 0.5068, 0, 0.0055], ["Al", "2a", 0.5827, 0, 0.6645], ["Al", "4b", 0.2544, 0.253, 0.5017], ["Al", "4b", 0.3413, 0.2476, 0.1728], ["N", "2a", 0.2063, 0, 1.0004], ["N", "2a", 0.2828, 0, 0.6683], ["N", "2a", 0.7004, 0, 0.0034], ["N", "2a", 0.762, 0, 0.6476], ["N", "4b", 0.0329, 0.2643, 0.1804], ["N", "4b", 0.4455, 0.2523, 0.5033]], "relaxed_in": "r²SCAN", "before_relaxation": {"source": "an ordered model of a disordered alloy, made by putting other elements into a structure from the Materials Project or the Crystallography Open Database and relaxing it with the learned potential PET-OMat", "space_group": "Cm", "cell": {"a": 10.118, "b": 6.363, "c": 7.482, "beta": 132.49}, "sites": [["Sc", "2a", 0, 0, 0], ["Al", "2a", 0.0907, 0, 0.667], ["Al", "2a", 0.5057, 0, 0.0052], ["Al", "2a", 0.582, 0, 0.6645], ["Al", "4b", 0.2536, 0.253, 0.5015], ["Al", "4b", 0.3404, 0.248, 0.1723], ["N", "2a", 0.2055, 0, 0.9997], ["N", "2a", 0.282, 0, 0.6679], ["N", "2a", 0.699, 0, 0.0029], ["N", "2a", 0.7615, 0, 0.6481], ["N", "4b", 0.0319, 0.2639, 0.1799], ["N", "4b", 0.4446, 0.2523, 0.503]]}}, "notes_on_the_results": {"notes": ["Through its 4 N, Sc shares corners with 12 Al. Through their 4 N, Al1 and Al3 each share corners with 1 Sc and 11 Al (Al–N–Al 106 to 114°). Through their 4 N, Al2, Al4 and Al5 each share corners with 2 Sc and 10 Al (Al–N–Al 106 to 114°).", "No moments survive from a start with parallel spins.", "Whether the band gap is direct is left open, since the calculated cell is nearly 4 copies of a smaller one, whose bands it folds together."]}, "run_times": {"relaxation_and_ground_state": ["The learned potential PET-MAD, first guess at the structure, which DFT may not use (16 atoms): 17 s on 4 vCPUs (Intel Xeon).", "r²SCAN single point, 2 runs (16 atoms): 15 s (245 k-points) and 26 s (63 k-points, spin-polarised) on 4 vCPUs.", "r²SCAN relaxation (16 atoms, 63 k-points, 5 steps): 6 s on 16 vCPUs (Intel Xeon).", "r²SCAN single point with band energies, 2 runs (16 atoms, 63 k-points): 11 s (bands at 23 k-points) and 29 s (bands at 115 k-points) on 4 vCPUs.", "Together these used 8.1 vCPU-minutes."]}}